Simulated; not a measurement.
{"formula": "Al4TiO8", "space_group": "C2/m", "property": "lattice thermal conductivity", "of": {"temperature_K": 300}, "method": {"name": "the phonons' Boltzmann equation with three-phonon, four-phonon and isotope scattering, and wave-like tunnelling between branches, on forces from r²SCAN", "program": "The DFT code, phono3py 4.13 and FourPhonon 1.3, with our own scripts for the force constants", "known_error": "In our test of r²SCAN near 300 K on 44 crystals that are bonded in three dimensions, it lay typically 13% above single crystals' measured values and 50% above polycrystals', and one in ten was off by a factor of 2."}, "notes": ["The crystal is taken as perfectly ordered, and any mixing of its elements on one kind of site, as in a solid solution, would usually lower the conductivity, and greatly if their masses differ widely.", "The conductivity is a mean over directions, for the perfect lattice as it is at 0 K, whether or not that survives to this temperature.", "The force constants were fitted to the forces in 108 randomly displaced supercells, with Born charges found by perturbation theory with r²SCAN.", "The strongest bonds set the cubic forces' share, which says little of a loosely held atom.", "The carriers' medians are weighted by the heat that each mode carries, and that of the free path needn't be the product of the other two. These medians follow whichever modes still carry the heat, so more scattering can raise them.", "The carriers' speed along a direction is only its part that way, and the figures that name no direction are of the mean.", "Branches are counted from the lowest at each wavevector.", "The phonons' mesh has 850 wavevectors, and a listed mode's share of the heat is that of all its equivalent wavevectors together. The modes nearest Γ also stand for the longer waves that the mesh misses, so their shares, and those of the lowest frequencies, depend on the mesh.", "Tunnelling between branches is in the conductivity, and is left out of the shares of the heat and of the medians.", "The grains' walls are taken to scatter every phonon. The values by axis within one grain have the bulk crystal's tunnelling.", "An element's sites are numbered in the order in which the structure lists them.", "Wavevectors q are in the reciprocal axes of the conventional cell.", "The remaining notes are on the crystal's structure and ground state.", "The gap in r²SCAN is typically 20 to 30% too narrow, by our tests."], "values": {"conductivity_W_per_m_K": 19, "conductivity_by_axis_W_per_m_K": {"a": 11, "b": 31, "c": 14}, "principal_conductivities_W_per_m_K": [11, 15, 31], "isotopically_pure_conductivity_W_per_m_K": 19, "conductivity_in_100_nm_grains_W_per_m_K": 12, "conductivity_by_axis_within_one_100_nm_grain_W_per_m_K": {"a": 6.7, "b": 21, "c": 8.1}, "frequency_below_which_heat_is_carried_in_100_nm_grains_cm-1": {"50%": 179, "90%": 377}, "percent_of_heat_by_the_lowest_three_branches_in_100_nm_grains": 49, "lattice_thermal_diffusivity_mm2_per_s": 7.0, "isochoric_heat_capacity_MJ_per_m3_K": 2.68, "heat_carriers": {"median_free_path_nm": 34, "median_speed_km_per_s": 4.9, "median_lifetime_ps": 7.1, "percent_of_heat_capacity_that_carries_half_the_heat": 1.4}, "heat_carriers_along_the_best_direction": {"median_speed_km_per_s": 4.1, "median_lifetime_ps": 4.8, "percent_of_heat_capacity_that_carries_half_the_heat": 1.9}, "heat_carriers_along_the_worst_direction": {"median_speed_km_per_s": 3.1, "median_lifetime_ps": 8.7, "percent_of_heat_capacity_that_carries_half_the_heat": 0.48}, "frequency_below_which_heat_is_carried_cm-1": {"50%": 126, "90%": 331}, "percent_of_heat_by_frequency_cm-1": {"0 to 50": 13, "50 to 100": 27, "100 to 150": 17, "150 to 200": 13, "200 to 250": 11, "250 to 300": 7, "300 to 350": 4, "350 to 400": 3, "400 to 450": 1, "over 450": 4}, "percent_of_heat_by_branch": {"1": 17, "2": 28, "3": 19, "4": 6, "5": 4, "6": 4, "7 to 39": 21}, "modes_that_carry_the_most_heat": [{"branch": 2, "at": "q = (0, 1/17, 0)", "equivalent_wavevectors": 2, "frequency_cm-1": 41, "speed_km_per_s": 6.1, "lifetime_ps": 140, "percent_of_heat": 3.7}, {"branch": 2, "at": "q = (1/5, 1/17, −1/5)", "equivalent_wavevectors": 4, "frequency_cm-1": 61, "speed_km_per_s": 6.2, "lifetime_ps": 38, "percent_of_heat": 1.9}, {"branch": 3, "at": "q = (1/5, 1/17, 0)", "equivalent_wavevectors": 4, "frequency_cm-1": 91, "speed_km_per_s": 9.9, "lifetime_ps": 16, "percent_of_heat": 1.9}, {"branch": 3, "at": "q = (0, 0, 1/5)", "equivalent_wavevectors": 2, "frequency_cm-1": 88, "speed_km_per_s": 9.8, "lifetime_ps": 25, "percent_of_heat": 1.8}, {"branch": 3, "at": "q = (1/5, 0, −1/5)", "equivalent_wavevectors": 2, "frequency_cm-1": 75, "speed_km_per_s": 9.9, "lifetime_ps": 23, "percent_of_heat": 1.8}, {"branch": 3, "at": "q = (1/5, 0, 0)", "equivalent_wavevectors": 2, "frequency_cm-1": 55, "speed_km_per_s": 8.1, "lifetime_ps": 38, "percent_of_heat": 1.8}, {"branch": 3, "at": "q = (0, 1/17, 0)", "equivalent_wavevectors": 2, "frequency_cm-1": 73, "speed_km_per_s": 11, "lifetime_ps": 21, "percent_of_heat": 1.8}, {"branch": 2, "at": "q = (1/5, 1/17, 0)", "equivalent_wavevectors": 4, "frequency_cm-1": 54, "speed_km_per_s": 6.2, "lifetime_ps": 30, "percent_of_heat": 1.5}], "heat_capacity_weighted_anharmonic_linewidth_percent_of_frequency": 1.3, "cubic_forces_at_classical_thermal_displacements_percent_of_harmonic": 13, "four_phonon_percent_of_heat_carrying_phonons_scattering": 6, "tunnelling_percent_of_conductivity": 4}, "structure": {"cell": {"a": 11.724, "b": 2.935, "c": 9.248, "beta": 123.82}, "sites": [["Al", "4i", 0.238, 0, 0.6323], ["Al", "4i", 0.4631, 0, 0.2892], ["Ti", "2a", 0, 0, 0], ["O", "4i", 0.1047, 0, 0.6846], ["O", "4i", 0.1702, 0, 0.2259], ["O", "4i", 0.3564, 0, 0.5435], ["O", "4i", 0.439, 0, 0.0834]], "relaxed_in": "r²SCAN", "starting_structure": "a calculated one, made by putting other elements into a structure from the Materials Project or the Crystallography Open Database and relaxing it with the learned potential PET-OMat"}, "ground_state": {"method": "r²SCAN", "program": "dft", "energy_above_hull_meV_per_atom": 21, "magnetic_order": "none"}, "notes_on_the_results": {"notes": ["The direction of the lowest principal value lies 5° from a.", "The conductivity would be 7% higher without four-phonon scattering, and 2% lower in the relaxation-time approximation.", "Our own correction for the longest sound waves, which phono3py's mesh samples poorly, gives 12% of the conductivity.", "Tunnelling isn't calculated again for the mean values without four-phonon scattering, with one isotope of each element and in grains, but is held at 0.67 W/(m K).", "By the fitted force constants, the lowest optical mode at Γ is 108 cm⁻¹, moving the atoms mostly along b, with 80% of its kinetic energy on Ti and 10% on O; and the lowest mode of the waves that double the cell, at q = (0, 0, 1/2), is 82 cm⁻¹, moving the atoms mostly along b, with 71% of its kinetic energy on Ti, 18% on O (11% on O4) and 11% on Al.", "A separate calculation of its harmonic spectrum, by frozen waves, found no imaginary mode at its own wavevectors."]}, "run_times": {"this_property": ["Drawing of randomly displaced supercells: 2 s on 4 vCPUs (Intel Xeon).", "r²SCAN single point, 112 runs: from 6 s (39 atoms, 2×2×2 k-mesh) to 83 s (65 atoms, 10 k-points) on 4 vCPUs, summing to 35 min.", "r²SCAN DFPT permittivity and Born charges with their ground state (13 atoms, 108 k-points, further k-points of its own for the field's response): 21 s on 4 vCPUs (Intel Xeon 6975P-C).", "phono3py and FourPhonon, phonon Boltzmann transport with three-phonon scattering and randomly sampled four-phonon processes, after a fit of force constants to given forces (13 atoms, 850 three-phonon q-points): 10 min on 16 vCPUs (AMD EPYC).", "Together these used 5.1 vCPU-hours."]}}